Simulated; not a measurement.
{"formula": "CaZrAs2", "space_group": "R-3m", "property": "Bader charges", "method": {"name": "r²SCAN, with Bader's analysis of the density", "program": "our DFT code", "known_error": "In our tests on over 100 crystals, our DFT code's and VASP's mean charges of an element differed by 0.01 e in the median, and by about 0.3 e at most, in perchlorates, where our DFT code's match a calculation with all the electrons."}, "notes": ["A Bader charge is not an oxidation state: in a salt it's usually smaller, and in an alloy it also counts how the atoms share the space.", "Our own script averages the atoms' charges, and gives any maximum of the density on a bond between two like atoms of a non-metal or metalloid to those atoms.", "Electrons between the atoms, as in an electride, count as an atom's unless the density has a maximum there."], "values": {"mean_charges_e": {"Ca": 1.41, "Zr": 1.84, "As": -1.63}, "mean_basin_volumes_Å3": {"Ca": 13.7, "Zr": 14.5, "As": 32.1}}, "structure": {"cell": {"a": 3.964, "c": 20.361}, "sites": [["Ca", "3a", 0, 0, 0], ["Zr", "3b", 0, 0, 0.5], ["As", "6c", 0, 0, 0.2421]], "relaxed_in": "r²SCAN", "starting_structure": "a calculated one from the Alexandria database"}, "ground_state": {"method": "r²SCAN", "program": "our DFT code", "energy_above_hull_meV_per_atom": 0, "magnetic_order": "none"}, "run_times": {"this_property": ["Our DFT code, r²SCAN single point with Bader charges (4 atoms, 2,704 k-points): 24 s on 4 vCPUs (AMD EPYC)."]}}